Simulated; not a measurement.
{"material": "Er on GaSb(001)", "family": "semiconductors under one contact", "design": {"semiconductor": "GaSb", "face": "(001)", "contact": "Er"}, "name": "Er on GaSb(001)", "semiconductor": "GaSb", "semiconductor_face": "(001)", "contact": "Er", "contact_structure": "hcp", "contact_space_group": "P6_3/mmc", "spin": "none, so any magnetic order is left out", "terminating_element": null, "segregated_element": null, "method": "Periodic cells of alternating semiconductor and contact, each with two interfaces and its own orientation of the contact, which takes the strain. The learned potential PET-MAD chose each cell's endings and arrangement. Our DFT code then relaxed all but the semiconductor's middle in r²SCAN (PAW, 480 eV). A barrier joins r²SCAN's Fermi level to the bulk's HSE06 band edges through the electrostatic potential in that middle, with spin–orbit coupling in the valence edge. It and the interface energy are means of the cell's two interfaces. The interface energy is against the bulk semiconductor and the strained contact, whose strain energy is the learned potential's, at the chemical potentials given, which are in the middle of any range that is left free, and against the pure element for any added atoms. That with no reservoir has each cell at the potentials that favour it least, of those that the two crystals allow. A relaxation has settled once its forces are under 0.12 eV/Å and the next step promises under 0.03 eV, or once they are under 0.35 eV/Å and two steps have gained under 0.03 eV.", "check_against_measurements": {"summary": "The calculated electron barriers were compared with 84 published values, for cleanly laid metals and a few silicides on 16 semiconductors, and their difference between two semiconductors under one contact was 0.42 eV off (root mean square), or 0.38 eV without two partly finished cases. Diamond, SiC, GaN and ZnO were then set aside, as their barriers had been 0.6 to 1.2 eV off in separate checks of changing the contact, and on the other eleven it was 0.30 eV off, against 0.58 eV for predicting none, with barriers that were 0.16 eV too low on average, and nearly 0.4 eV on ZnS, ZnTe and CdTe. The difference between two contacts on one III–V crystal was worse than predicting none, and so was that between two nitrides or other such compounds on Si or Ge. On Ge, counting a later comparison, six of the seven contacts that were calculated under 0.35 eV measure 0.49 to 0.60. The ordered alloys, InAs, GaSb, AlSb, AlP, BP, BAs, BeTe, CdSe, the polar faces of CdS, compound contacts on any of these but Si and Ge, hole barriers, interface energies and the effect of changing the face are unchecked.", "properties": {"electron barrier": {"bar": "missed, with an error in a change of 0.42 eV, against a bar of 0.40 and 1.50 for predicting no change, once two partly finished cases are counted", "least_change_taken_as_resolved": "0.45 eV"}}, "failed": {"a barrier's change between two contacts on one III–V crystal": "an error in a change of 0.22 eV, against a bar of 0.40 and 0.17 for predicting no change", "a barrier's change between two nitrides or other such compounds on Si or Ge": "an error in a change of 0.36 eV, against a bar of 0.40 and 0.26 for predicting no change"}}, "known_limit": "Where our DFT code holds a lanthanide's 4f shell in the core, it uses pslibrary's PAW files with an added f projector. That projector was set by agreement with VASP, so a repeat in VASP isn't wholly independent.", "notes": ["the 4f electrons of Er are held in the core, as for a trivalent atom", "every interface is clean and at 0 K; the search lets the outer 3 to 4 Å of each crystal mix, which for a reactive metal can take up most or all of the contact, as that may be only 11 Å thick", "the search is short and can miss the lowest arrangement, and the barriers have no image lowering or band bending", "the k-mesh is shifted to leave out the zone's centre, so states at a band's very edge aren't sampled; a negative barrier means that the Fermi level lies in the band, and its size is rough", "VASP supplied the band edges' small steps from the k-mesh to the true extrema, and the spin–orbit shift", "the learned potential was given Y in place of Er"], "caution": "Some of these results are doubtful; see the notes after them.", "electron_barrier_eV": 0.1, "hole_barrier_eV": 0.44, "hse06_band_gap_eV": 0.54, "interface_energy_J_per_m2": -2.34, "interface_energy_with_no_reservoir_J_per_m2": -2.2, "values_are": "means over the cells", "cells_without_a_result": 0, "barrier_standard_error_eV": 0.14, "barrier_standard_error_is": "from the 0.14 eV by which such a contact's cells usually scatter", "chemical_potentials_against_the_elements_eV": {"Ga": -0.23, "Sb": -0.23, "Er": 0.0}, "cells": [{"contact_face": "(0001)", "contact_strains_percent": [2.7, -1.2], "area_angstrom2": 56.4, "formula": "Er30Ga24Sb28", "electron_barrier_eV": 0.1, "hole_barrier_eV": 0.44, "interface_energy_J_per_m2": -2.34, "rough_electron_barriers_at_the_semiconductors_upper_and_lower_faces_from_the_field_in_its_middle_eV": [-0.01, 0.2], "k_mesh": [6, 4, 1], "largest_force_eV_per_angstrom": 0.087, "relaxation_settled": true, "thickest_mixed_layer_angstrom": 7.2, "contact_atoms": 30, "contact_atoms_over_3.6_angstrom_from_the_semiconductors": 7, "structure_from_the_learned_potential": {"lattice_angstrom": [[4.336, 4.336, 0.0], [-8.672, 4.336, 0.0], [0.707, -3.12, 42.485]], "species": ["Sb", "Er", "Er", "Er", "Er", "Sb", "Sb", "Er", "Sb", "Er", "Er", "Ga", "Ga", "Ga", "Er", "Sb", "Er", "Sb", "Sb", "Ga", "Ga", "Ga", "Sb", "Sb", "Sb", "Ga", "Ga", "Ga", "Sb", "Sb", "Sb", "Ga", "Ga", "Ga", "Sb", "Sb", "Sb", "Ga", "Ga", "Ga", "Sb", "Sb", "Sb", "Ga", "Ga", "Ga", "Sb", "Sb", "Sb", "Ga", "Ga", "Ga", "Sb", "Sb", "Sb", "Er", "Er", "Er", "Ga", "Ga", "Ga", "Er", "Er", "Er", "Sb", "Sb", "Sb", "Er", "Er", "Er", "Er", "Er", "Er", "Er", "Er", "Er", "Er", "Er", "Er", "Er", "Er", "Er"], "cartesian_positions_angstrom": [[-2.215, 4.146, -17.764], [-1.497, 7.231, -17.294], [0.944, 4.616, -17.23], [-5.158, 6.408, -17.117], [0.211, 1.029, -17.088], [-3.719, 2.516, -15.071], [-3.567, 7.266, -14.758], [-1.553, 4.73, -14.563], [0.827, 2.596, -14.518], [2.716, 4.939, -13.694], [-5.582, 4.514, -13.407], [-2.761, 3.31, -12.406], [-2.781, 5.952, -12.051], [-5.149, 6.76, -11.563], [0.298, 2.772, -11.386], [2.74, 4.767, -10.567], [-0.117, 6.429, -10.383], [-6.432, 4.606, -10.22], [-2.209, 4.275, -9.754], [-8.528, 4.343, -8.554], [0.214, 4.186, -8.498], [-4.465, 4.448, -8.369], [-4.337, 6.587, -6.908], [0.02, 2.115, -6.896], [-0.012, 6.466, -6.945], [-2.168, 2.168, -5.366], [-2.168, 6.504, -5.366], [2.168, 2.168, -5.366], [-2.168, 4.336, -3.833], [-6.504, 4.336, -3.833], [2.168, 4.336, -3.833], [4.336, 4.336, -2.3], [0.0, 4.336, -2.3], [-4.336, 4.336, -2.3], [0.0, 2.168, -0.766], [0.0, 6.504, -0.766], [-4.336, 6.504, -0.766], [-2.168, 6.504, 0.766], [2.168, 2.168, 0.766], [-2.168, 2.168, 0.766], [-6.504, 4.336, 2.3], [2.168, 4.336, 2.3], [-2.168, 4.336, 2.3], [0.0, 4.336, 3.833], [-4.336, 4.336, 3.833], [0.0, 0.0, 3.833], [0.0, 6.504, 5.366], [-4.336, 6.504, 5.366], [0.0, 2.168, 5.366], [2.172, 2.161, 6.922], [-2.178, 1.942, 6.879], [-2.16, 6.74, 6.879], [-2.174, 4.343, 8.254], [2.193, 4.263, 8.746], [-6.528, 4.4, 8.763], [-0.11, 2.265, 9.46], [-4.227, 6.398, 9.506], [-0.002, 6.478, 9.692], [-2.176, 4.254, 10.944], [-2.059, 1.673, 11.596], [-2.231, 6.802, 11.65], [-0.012, 4.393, 13.058], [-4.301, 4.203, 13.102], [-4.26, 8.686, 13.067], [-6.481, 6.467, 13.81], [-2.088, 2.23, 14.299], [-2.168, 6.459, 14.355], [0.049, 2.31, 16.465], [-6.202, 4.239, 16.49], [-5.17, 7.532, 16.451], [0.428, 5.811, 16.583], [-2.716, 4.593, 16.639], [-4.238, 3.42, 19.506], [-0.745, 4.273, 19.454], [-6.729, 6.058, 19.394], [-3.304, 6.912, 19.415], [2.718, 5.167, 19.345], [-2.763, 4.908, 22.362], [0.765, 5.744, 22.363], [-5.354, 7.518, 22.416], [-6.192, 3.988, 22.384], [-0.101, 2.267, 22.129]]}, "structure_relaxed_in_r2scan": {"lattice_angstrom": [[4.336, 4.336, 0.0], [-8.672, 4.336, 0.0], [0.725, -3.131, 42.008]], "species": ["Sb", "Er", "Er", "Er", "Er", "Sb", "Sb", "Er", "Sb", "Er", "Er", "Ga", "Ga", "Ga", "Er", "Sb", "Er", "Sb", "Sb", "Ga", "Ga", "Ga", "Sb", "Sb", "Sb", "Ga", "Ga", "Ga", "Sb", "Sb", "Sb", "Ga", "Ga", "Ga", "Sb", "Sb", "Sb", "Ga", "Ga", "Ga", "Sb", "Sb", "Sb", "Ga", "Ga", "Ga", "Sb", "Sb", "Sb", "Ga", "Ga", "Ga", "Sb", "Sb", "Sb", "Er", "Er", "Er", "Ga", "Ga", "Ga", "Er", "Er", "Er", "Sb", "Sb", "Sb", "Er", "Er", "Er", "Er", "Er", "Er", "Er", "Er", "Er", "Er", "Er", "Er", "Er", "Er", "Er"], "cartesian_positions_angstrom": [[-2.246, 4.156, -17.565], [-1.469, 7.251, -17.159], [0.939, 4.66, -17.129], [-5.169, 6.525, -16.998], [0.312, 1.058, -17.008], [-3.792, 2.413, -14.883], [-3.532, 7.317, -14.69], [-1.623, 4.619, -14.541], [0.94, 2.62, -14.467], [2.814, 4.954, -13.712], [-5.567, 4.393, -13.298], [-2.712, 3.287, -12.299], [-2.654, 5.93, -12.035], [-4.987, 6.841, -11.641], [0.355, 2.82, -11.386], [2.722, 4.851, -10.705], [-0.166, 6.472, -10.351], [-6.358, 4.799, -10.219], [-2.2, 4.263, -9.72], [-8.547, 4.321, -8.666], [0.26, 4.185, -8.496], [-4.45, 4.437, -8.311], [-4.338, 6.608, -6.894], [0.013, 2.085, -6.92], [-0.022, 6.442, -6.928], [-2.168, 2.168, -5.366], [-2.168, 6.504, -5.366], [2.168, 2.168, -5.366], [-2.168, 4.336, -3.833], [-6.504, 4.336, -3.833], [2.168, 4.336, -3.833], [4.336, 4.336, -2.3], [0.0, 4.336, -2.3], [-4.336, 4.336, -2.3], [0.0, 2.168, -0.766], [0.0, 6.504, -0.766], [-4.336, 6.504, -0.766], [-2.168, 6.504, 0.766], [2.168, 2.168, 0.766], [-2.168, 2.168, 0.766], [-6.504, 4.336, 2.3], [2.168, 4.336, 2.3], [-2.168, 4.336, 2.3], [0.0, 4.336, 3.833], [-4.336, 4.336, 3.833], [0.0, 0.0, 3.833], [0.0, 6.504, 5.366], [-4.336, 6.504, 5.366], [0.0, 2.168, 5.366], [2.168, 2.146, 7.003], [-2.178, 1.913, 6.917], [-2.161, 6.784, 6.915], [-2.175, 4.343, 8.245], [2.167, 4.224, 8.969], [-6.506, 4.423, 8.983], [-0.155, 2.251, 9.449], [-4.184, 6.403, 9.497], [-0.023, 6.486, 9.766], [-2.188, 4.256, 10.934], [-2.087, 1.677, 11.603], [-2.238, 6.817, 11.649], [-0.022, 4.413, 13.009], [-4.332, 4.269, 13.055], [-4.326, 8.711, 13.138], [-6.543, 6.47, 13.85], [-2.106, 2.409, 14.255], [-2.142, 6.462, 14.314], [0.017, 2.265, 16.414], [-6.221, 4.215, 16.424], [-5.143, 7.485, 16.423], [0.53, 5.811, 16.525], [-2.688, 4.646, 16.617], [-4.21, 3.415, 19.364], [-0.709, 4.281, 19.328], [-6.68, 6.072, 19.265], [-3.257, 6.933, 19.312], [2.756, 5.193, 19.232], [-2.737, 4.904, 22.07], [0.772, 5.722, 22.125], [-5.36, 7.53, 22.165], [-6.15, 3.985, 22.132], [-0.105, 2.236, 21.925]]}}], "notes_on_the_results": {"notes": ["in cell 1 the two interfaces together are rich in the semiconductor's anions, as the search could choose among a face's endings and add atoms; a real contact with fewer to draw on could have another barrier", "at electron barriers under 0.20 eV the Fermi level is inside r²SCAN's own conduction band, whose electrons may hold the barrier up", "in its cell the two crystals have mixed, so the interface isn't abrupt: the barrier there is that of the mixed layer found, and not of the contact's own crystal and face, and the interface energy includes the heat of that reaction, as far as this thin cell and short search let it go", "the search could add or remove atoms at the chemical potentials given, as if from a reservoir, and the interface energy includes what that gained; had the two crystals been their only source, with pure elements left over, the same cells would give −2.20 J/m², or less if those elements reacted in turn", "the learned potential has this contact's own cell up to 4% from r²SCAN's, so its choice of cells, and the strain energy that the interface energy rests on, are less sure", "the calculated gap is 0.2 to 0.4 eV narrower than the measured one"]}, "run_times": ["structure search with the learned potential PET-MAD (82 atoms): 538 s on 16 vCPUs (AMD EPYC).", "r²SCAN relaxation in our DFT code (82 atoms): 211 s on 16 vCPUs (Intel Xeon).", "r²SCAN single point in our DFT code (82 atoms): 838 s on 16 vCPUs (AMD EPYC)."]}